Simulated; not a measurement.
{"material": "amorphous SiO₂/largely crystalline HfO₂ with an oxide layer of 75% Ba and 25% Po", "family": "dipole layers between amorphous silica and largely crystalline hafnia", "design": {"dopant": "Ba", "codopant": "Po", "share": 25}, "added_cations_1e14_per_cm2": {"Ba": 5.44, "Po": 1.81}, "method": "Learned potentials made this structure. NEP89 quenched the two films, and PET-MAD relaxed them, and then, with every mass set to 25 u, melted the middle of the stack at 5000 K, held it at 3200 K for 4.5 ps, cooled it to 1400 K in 9 ps and then to 100 K, and relaxed it. r²SCAN at 500 eV (PAW, Γ point, dipole correction) then relaxed it for up to 12 steps, towards 0.12 eV/Å. Atoms tagged 0 stayed where the potentials put them, and those tagged 2 moved as one body. The undoped stacks' and crystalline oxides' values were calculated beforehand in the DFT code, with the same PAW files. A threshold shift is the vacuum step of a blank, which is the same stack with a layer of HfO₂, less this stack's.", "check_against_measurements": "This method missed its check: for six elements, differences between mean shifts were 0.32 V off, where 0.25 was allowed and predicting no change gives 0.44. That supports a large change's direction, and not its size. The other quantities are unchecked. No measured shift was compared for Ba. No measured shift was compared for Po.", "limits": "There is no silicon channel, gate metal or fixed charge, and the layer was put at the interface by hand. The potentials have no explicit long-range electrostatics. PET-MAD's energies favour large dipoles more than r²SCAN's do, so it probably exaggerates differences between layers. The slab's free faces can set its gap. The melt's height is fixed by an assumed volume for each oxide, which the added thickness mostly repeats.", "note": "This is one small glass. Its step scatters from glass to glass by 0.6 to 1.2 V, depending on the layer, so only the mean of many is a prediction. A state's shares are as the DFT code divides it among the atoms, and another division would give other shares.", "zero_of_the_shifts": "The blank only adds HfO₂ to HfO₂, which should shift nothing, yet its vacuum step lies 0.26 ± 0.05 V from that of the stack with no layer, for an unknown cause. So the zero of these shifts is unsure by about that much, and those from the blank were mostly more negative than the measured ones.", "threshold_shift_of_all_cells_V": {"mean": -1.208, "standard_error": 0.083, "cells": 128, "mean_from_the_stack_with_no_layer": -0.944}, "r2SCAN": {"vacuum_step_hafnia_less_silica_eV": -0.216, "slab_gap_eV": 2.926, "highest_filled_state_shares": {"O": 0.95, "Si": 0.0, "Hf": 0.05, "Ba": 0.01, "Po": 0.0}, "lowest_empty_state_shares": {"O": 0.47, "Si": 0.03, "Hf": 0.0, "Ba": 0.02, "Po": 0.48}, "threshold_shift_V": -0.8, "largest_force_left_eV_per_angstrom": 0.036, "dopants": {"Ba": {"effective_coordination_number": 5.45, "oxygen_bond_angstrom": 2.645, "share_of_its_oxygens_on_Si": 0.61, "share_of_its_oxygens_on_Hf": 0.35}, "Po": {"effective_coordination_number": 3.21, "oxygen_bond_angstrom": 2.021, "share_of_its_oxygens_on_Si": 0.43, "share_of_its_oxygens_on_Hf": 0.29}}, "Si_O_Si_bridges": 44, "oxygens_on_one_Si": 9, "O_O_bonds": 0}, "structure_from_the_learned_potentials": {"cell_angstrom": [10.5, 10.5, 30.0], "elements": "O Si O O O Si Si Si Si O O Si O O O O Si O O O O O O Si O Si O O O O O Si O O O O Si O O Si O O Si O Si Si O O O Si Si Si Si O Si Si O Si O O O Si Si O O O O O O O O O O Hf O O O Hf Hf Hf O O O Hf O O O O Hf Hf Hf Hf O Hf Hf O O O O O Hf Hf O O O Hf Hf Hf O O O O O O O Hf O O O O O O O Hf O O Hf Hf Hf O O Hf O O O O Hf O O O O O O Hf O O O O O Ba Ba O Ba O Po O Ba Ba O Po O Ba", "tags": "100111011111110000011000110101110111101010111000010100011101000001110001222211122121211111112122112221212221222211121112211212122111221122112212111111111111111111", "positions_angstrom": [[4.733, 9.657, 12.711], [4.524, 10.298, 6.009], [1.972, 4.996, 6.555], [3.185, 10.475, 9.938], [3.817, 4.327, 13.489], [2.723, 3.335, 12.745], [3.104, 3.962, 7.126], [9.915, 6.835, 12.38], [5.867, 9.62, 11.433], [1.172, 8.871, 10.028], [8.335, 6.912, 12.734], [0.542, 9.582, 13.124], [2.398, 3.86, 11.22], [7.298, 3.085, 10.541], [4.598, 0.019, 7.647], [3.506, 0.895, 5.346], [0.924, 6.164, 7.021], [7.426, 4.479, 6.402], [9.435, 8.549, 8.719], [0.022, 5.396, 12.82], [7.414, 9.724, 11.951], [1.912, 10.171, 6.951], [0.801, 6.593, 8.59], [9.848, 1.529, 6.354], [5.322, 1.044, 15.118], [5.474, 4.219, 13.717], [3.828, 8.836, 5.785], [8.73, 1.589, 12.284], [4.62, 3.964, 6.458], [3.361, 1.848, 12.764], [4.701, 3.192, 10.512], [0.137, 7.77, 9.505], [3.237, 8.404, 8.304], [5.818, 0.866, 11.151], [6.083, 5.618, 13.104], [1.198, 5.392, 15.223], [1.746, 10.291, 10.633], [7.57, 10.186, 7.603], [6.029, 2.977, 12.805], [2.565, 8.672, 6.829], [9.861, 9.784, 12.082], [9.697, 3.078, 6.76], [5.928, 2.439, 11.244], [5.954, 7.831, 11.805], [6.881, 6.559, 12.013], [2.15, 1.126, 6.229], [9.974, 0.565, 7.667], [9.91, 5.659, 6.637], [6.497, 2.114, 6.99], [3.672, 4.433, 10.203], [7.138, 0.727, 6.419], [8.635, 0.193, 11.54], [8.919, 4.444, 7.108], [8.658, 4.427, 8.727], [4.135, 9.626, 8.932], [7.28, 4.442, 9.656], [5.377, 9.227, 9.889], [0.317, 4.5, 14.216], [6.092, 4.233, 8.605], [1.94, 9.838, 12.288], [2.488, 2.455, 7.125], [8.942, 10.105, 8.485], [6.124, 3.7, 7.061], [1.508, 7.546, 6.347], [8.492, 1.073, 5.574], [7.243, 5.718, 10.64], [8.686, 0.306, 9.915], [10.08, 6.948, 10.786], [3.309, 4.565, 8.591], [6.03, 0.002, 5.473], [0.724, 1.404, 5.496], [4.065, 5.83, 10.777], [3.62, 2.644, 22.836], [5.37, 3.76, 23.117], [0.123, 5.17, 22.635], [5.363, 5.131, 24.586], [10.483, 8.751, 19.196], [7.053, 0.195, 20.37], [7.162, 5.011, 20.397], [7.123, 1.177, 24.227], [7.121, 10.421, 22.645], [5.245, 1.182, 20.17], [1.869, 10.381, 24.599], [0.786, 0.749, 16.846], [7.117, 7.894, 22.828], [2.216, 2.015, 17.247], [3.713, 9.222, 19.055], [3.826, 6.671, 18.562], [1.957, 8.124, 18.998], [3.698, 0.041, 20.608], [0.12, 5.171, 20.55], [1.819, 2.754, 19.178], [3.608, 5.171, 22.636], [8.934, 2.296, 18.761], [8.874, 3.759, 23.12], [8.867, 5.134, 24.587], [1.763, 6.462, 20.309], [5.398, 9.262, 21.054], [8.875, 10.382, 24.597], [5.37, 10.382, 24.6], [5.368, 9.012, 23.127], [3.604, 5.27, 20.446], [3.617, 10.42, 22.643], [1.847, 9.25, 20.928], [0.122, 2.644, 22.838], [3.614, 6.422, 24.221], [1.871, 3.762, 23.124], [0.022, 10.35, 20.517], [0.122, 10.422, 22.639], [0.116, 7.896, 22.831], [5.374, 2.324, 24.646], [1.863, 7.575, 24.65], [0.107, 3.822, 18.984], [3.408, 3.96, 18.868], [1.534, 9.503, 17.326], [3.622, 1.175, 24.227], [9.487, 1.711, 16.814], [0.396, 7.893, 13.215], [9.061, 6.373, 20.243], [1.873, 2.324, 24.654], [5.368, 7.572, 24.649], [6.847, 6.531, 18.998], [6.925, 9.131, 19.05], [7.115, 6.425, 24.216], [0.298, 1.068, 18.833], [7.113, 5.17, 22.631], [5.312, 7.87, 19.461], [8.868, 9.012, 23.123], [0.122, 1.173, 24.227], [2.183, 1.32, 20.47], [0.535, 10.258, 14.587], [8.566, 7.933, 19.098], [7.124, 2.645, 22.833], [8.864, 7.574, 24.648], [0.874, 1.077, 10.531], [1.88, 3.976, 20.996], [1.866, 9.012, 23.124], [3.616, 7.895, 22.837], [8.917, 1.238, 20.536], [5.407, 4.089, 20.898], [1.867, 5.132, 24.597], [8.872, 2.325, 24.654], [8.781, 9.256, 20.962], [0.116, 6.426, 24.22], [5.046, 6.62, 20.898], [1.298, 3.321, 13.544], [8.727, 7.536, 17.215], [1.414, 6.635, 17.646], [7.566, 3.873, 18.693], [10.224, 3.132, 10.827], [7.774, 5.35, 16.539], [7.34, 1.154, 18.558], [0.204, 7.851, 15.855], [8.867, 3.984, 21.042], [2.935, 5.73, 16.67], [3.364, 7.217, 15.46], [7.938, 1.833, 14.64], [5.253, 2.348, 17.781], [9.418, 4.02, 14.785], [3.81, 0.338, 14.087], [5.9, 4.032, 15.239], [3.491, 7.145, 12.712]]}, "structure_after_r2SCAN": {"cell_angstrom": [10.5, 10.5, 30.0], "elements": "O Si O O O Si Si Si Si O O Si O O O O Si O O O O O O Si O Si O O O O O Si O O O O Si O O Si O O Si O Si Si O O O Si Si Si Si O Si Si O Si O O O Si Si O O O O O O O O O O Hf O O O Hf Hf Hf O O O Hf O O O O Hf Hf Hf Hf O Hf Hf O O O O O Hf Hf O O O Hf Hf Hf O O O O O O O Hf O O O O O O O Hf O O Hf Hf Hf O O Hf O O O O Hf O O O O O O Hf O O O O O Ba Ba O Ba O Po O Ba Ba O Po O Ba", "tags": "100111011111110000011000110101110111101010111000010100011101000001110001222211122121211111112122112221212221222211121112211212122111221122112212111111111111111111", "positions_angstrom": [[4.664, 9.523, 12.655], [4.524, 10.298, 6.009], [1.972, 4.996, 6.555], [3.182, 10.442, 9.948], [3.739, 4.166, 13.387], [2.688, 3.158, 12.61], [3.104, 3.962, 7.126], [9.85, 6.658, 12.259], [5.844, 9.496, 11.43], [1.196, 8.762, 10.033], [8.314, 6.78, 12.761], [0.486, 9.369, 13.01], [2.412, 3.739, 11.1], [7.284, 2.953, 10.446], [4.598, 0.019, 7.647], [3.506, 0.895, 5.346], [0.924, 6.164, 7.021], [7.426, 4.479, 6.402], [9.435, 8.549, 8.719], [-0.074, 5.178, 12.569], [7.383, 9.648, 11.981], [1.912, 10.171, 6.951], [0.801, 6.593, 8.59], [9.848, 1.529, 6.354], [5.248, 0.832, 14.986], [5.387, 4.073, 13.636], [3.828, 8.836, 5.785], [8.76, 1.483, 12.259], [4.62, 3.964, 6.458], [3.352, 1.686, 12.674], [4.669, 2.97, 10.345], [0.102, 7.737, 9.495], [3.237, 8.404, 8.304], [5.81, 0.738, 11.127], [6.043, 5.503, 13.143], [1.254, 5.205, 14.823], [1.744, 10.194, 10.621], [7.57, 10.186, 7.603], [5.981, 2.897, 12.676], [2.565, 8.672, 6.829], [9.823, 9.619, 11.971], [9.697, 3.078, 6.76], [5.907, 2.308, 11.142], [5.964, 7.717, 11.783], [6.849, 6.43, 12.048], [2.15, 1.126, 6.229], [9.974, 0.565, 7.667], [9.91, 5.659, 6.637], [6.497, 2.114, 6.99], [3.724, 4.297, 10.162], [7.138, 0.727, 6.419], [8.608, 0.094, 11.525], [8.919, 4.444, 7.108], [8.658, 4.427, 8.727], [4.135, 9.626, 8.932], [7.283, 4.368, 9.657], [5.359, 9.137, 9.869], [0.272, 4.281, 13.96], [6.092, 4.233, 8.605], [1.903, 9.722, 12.26], [2.488, 2.455, 7.125], [8.942, 10.105, 8.485], [6.124, 3.7, 7.061], [1.508, 7.546, 6.347], [8.492, 1.073, 5.574], [7.264, 5.577, 10.704], [8.635, 0.275, 9.908], [9.93, 6.88, 10.681], [3.309, 4.565, 8.591], [6.03, 0.002, 5.473], [0.724, 1.404, 5.496], [4.249, 5.609, 10.82], [3.46, 2.038, 22.482], [5.21, 3.154, 22.763], [-0.037, 4.565, 22.281], [5.203, 4.525, 24.232], [10.334, 8.214, 18.859], [6.92, -0.362, 20.064], [6.961, 4.509, 20.078], [6.962, 0.572, 23.872], [6.96, 9.815, 22.291], [5.132, 0.612, 19.893], [1.709, 9.775, 24.244], [0.598, 0.312, 16.58], [6.957, 7.289, 22.474], [2.053, 1.55, 16.884], [3.598, 8.668, 18.707], [3.709, 6.104, 18.291], [1.821, 7.631, 18.68], [3.572, -0.518, 20.268], [-0.019, 4.656, 20.213], [1.676, 2.259, 18.836], [3.448, 4.565, 22.281], [8.783, 1.86, 18.619], [8.713, 3.153, 22.766], [8.706, 4.528, 24.233], [1.619, 5.921, 19.974], [5.246, 8.662, 20.715], [8.715, 9.776, 24.243], [5.21, 9.776, 24.246], [5.207, 8.406, 22.773], [3.477, 4.724, 20.115], [3.457, 9.814, 22.289], [1.702, 8.713, 20.576], [-0.038, 2.038, 22.484], [3.453, 5.816, 23.867], [1.71, 3.156, 22.77], [-0.145, 9.797, 20.185], [-0.038, 9.816, 22.285], [-0.044, 7.29, 22.476], [5.214, 1.718, 24.292], [1.702, 6.969, 24.296], [-0.026, 3.36, 18.629], [3.244, 3.472, 18.513], [1.398, 9.069, 17.07], [3.461, 0.569, 23.872], [9.348, 1.369, 16.6], [0.398, 7.687, 13.035], [8.902, 5.825, 19.918], [1.713, 1.718, 24.3], [5.208, 6.966, 24.294], [6.735, 6.015, 18.632], [6.768, 8.611, 18.702], [6.955, 5.819, 23.862], [0.133, 0.604, 18.588], [6.953, 4.564, 22.277], [5.197, 7.322, 19.13], [8.708, 8.406, 22.769], [-0.038, 0.567, 23.873], [2.14, 0.8, 20.059], [0.422, 9.994, 14.487], [8.41, 7.417, 18.802], [6.964, 2.039, 22.479], [8.703, 6.968, 24.293], [0.844, 0.951, 10.486], [1.722, 3.415, 20.644], [1.706, 8.406, 22.77], [3.455, 7.289, 22.482], [8.772, 0.669, 20.312], [5.238, 3.477, 20.525], [1.707, 4.526, 24.243], [8.711, 1.719, 24.299], [8.618, 8.678, 20.61], [-0.044, 5.82, 23.866], [5.04, 5.984, 20.545], [1.214, 3.079, 13.299], [8.564, 7.137, 16.898], [1.325, 6.17, 17.299], [7.359, 3.374, 18.383], [10.191, 2.991, 10.703], [7.719, 4.917, 16.332], [7.248, 0.659, 18.308], [0.043, 7.473, 15.641], [8.697, 3.385, 20.643], [2.892, 5.313, 16.373], [3.528, 6.827, 15.322], [7.825, 1.6, 14.562], [5.176, 1.931, 17.609], [9.403, 3.809, 14.583], [3.726, 0.187, 14.001], [5.729, 3.777, 15.154], [3.466, 6.976, 12.682]]}, "run_times": ["melt and quench of 2 cells with the learned potential PET-MAD, 64 runs (162 atoms): 1,970 to 12,846 s each on 4 vCPUs (AMD EPYC, Intel Xeon).", "r²SCAN relaxation, 128 runs (162 atoms): 371 to 2,532 s each on 16 vCPUs (AMD EPYC, Intel Xeon).", "HSE06 single point, 4 runs (162 atoms): 584 to 1,464 s each on 16 vCPUs (AMD EPYC, Intel Xeon)."]}